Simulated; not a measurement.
{"formula": "Rb3Y2PuO6", "space_group": "C2/m", "property": "magnetic ground state among collinear orders", "method": {"name": "r²SCAN+U (U = 1 eV on Pu)", "program": "dft", "known_error": "Our tests don't give its error for the magnetic order of a compound of Np or Pu, and it can choose the wrong order, or give one to a crystal that really has none."}, "notes": ["The moments are spins alone, and a site's is that within a sphere whose radius is about 0.4 of its atom's shortest bond.", "The values with spin–orbit coupling rest on a further run, with no atom moved and the spins started along c. All the others leave it out. A small change in an actinide's spin doesn't show that the coupling matters little.", "The moments on plutonium are the spins alone, without the orbital moment, which opposes the spin and is usually as large or larger. The real moments on plutonium, and their order, may be quite different, or they may vanish. With five 5f electrons plutonium's real moment is about 1 μB at most, and with six it is zero, so a larger spin here doesn't mean a larger real moment.", "With spin–orbit coupling a gap in r²SCAN+U is usually too narrow, so it needn't be nearer the real one than the gap without."], "caution": "Some of these results are doubtful; see the notes after them.", "structure": {"cell": {"a": 6.132, "b": 10.576, "c": 6.827, "beta": 107.54}, "sites": [["Rb", "2a", 0, 0, 0], ["Rb", "4g", 0, 0.3326, 0], ["Y", "4h", 0, 0.1663, 0.5], ["Pu", "2d", 0, 0.5, 0.5], ["O", "4i", 0.2157, 0, 0.6779], ["O", "8j", 0.2304, 0.3291, 0.6768]], "relaxed_in": "r²SCAN+U (U = 1 eV on Pu)", "starting_structure": "a calculated one from the Alexandria database"}, "values": {"magnetic_order": "antiferromagnetic", "kind_of_order_is_decided_in_this_method": true, "net_moment_μB_per_formula_unit": 0.0, "site_moments_μB": {"Pu": [4.41, -4.41]}, "with_spin_orbit": {"sizes_of_spin_moments_μB": {"Pu": 4.25}}, "without_it_on_the_same_k_points": {"sizes_of_spin_moments_μB": {"Pu": 4.41}}, "list_of_orders": [{"order": "the ground state's order (spins opposed in half of the Pu–Pu pairs at 6.11 Å, all at 6.13 Å and all at 6.83 Å)", "energy_meV_per_magnetic_atom": -0.7}, {"order": "spins opposed in half of the Pu–Pu pairs at 6.11 Å, all at 6.13 Å and none at 6.83 Å", "energy_meV_per_magnetic_atom": -0.7}, {"order": "spins opposed in all of the Pu–Pu pairs at 6.11 Å, none at 6.13 Å and none at 6.83 Å", "energy_meV_per_magnetic_atom": -0.3}, {"order": "spins opposed in all of the Pu–Pu pairs at 6.11 Å, none at 6.13 Å and all at 6.83 Å", "energy_meV_per_magnetic_atom": -0.2}, {"order": "parallel spins", "energy_meV_per_magnetic_atom": 0}]}, "ground_state": {"method": "r²SCAN+U", "program": "dft", "energy_above_hull_meV_per_atom": 0}, "notes_on_the_results": {"notes": ["By their coarse meshes of k-points, the list's energies can be several meV off.", "The lowest orders that were compared lie within 1 meV per magnetic atom of each other, so in this method the crystal would order only below about 10 K, if at all, unless other pairs of spins couple more strongly.", "Spins are opposed in half of the Pu–Pu pairs at 6.11 Å and in all at 6.13 Å. The spins form alternating (1 1 −1) layers, 4.7 Å apart. With its spins parallel, the net moment is 5.00 μB per formula unit, which counts the spin outside the spheres too.", "This is the lowest state found from six collinear starts. The list's distances and energies, per Pu, are from rougher runs with fewer k-points, on the structure relaxed from parallel spins. With the full k-points, and relaxed only where that promised a gain, this state lies 0.7 meV per Pu below parallel spins. Relaxing this order promised next to no gain, so its structure is the one to which the parallel start relaxed. The list leaves out further states, from 0.0 up.", "The electrons with a U may settle in several states, and this is the lowest that a search found in this cell."]}}